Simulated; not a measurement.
{"formula": "YCuIn2", "space_group": "I4/mmm", "property": "Bader charges", "method": {"name": "r²SCAN, with Bader's analysis of the density", "program": "our DFT code", "known_error": "In our tests on over 100 crystals, our DFT code's and VASP's mean charges of an element differed by 0.01 e in the median, and by about 0.3 e at most, in perchlorates, where our DFT code's match a calculation with all the electrons."}, "notes": ["Sites are numbered by element in the order of the structure's list, and are given only where an element's atoms differ by 0.05 e or more.", "A Bader charge is not an oxidation state: in a salt it's usually smaller, and in an alloy it also counts how the atoms share the space.", "Our own script averages the atoms' charges, and gives any maximum of the density on a bond between two like atoms of a non-metal or metalloid to those atoms.", "Electrons between the atoms, as in an electride, count as an atom's unless the density has a maximum there."], "values": {"mean_charges_e": {"Y": 1.53, "Cu": -0.67, "In": -0.43}, "charges_of_unlike_sites_e": {"In1": -0.48, "In2": -0.37}, "mean_basin_volumes_Å3": {"Y": 16.1, "Cu": 17.8, "In": 25.8}}, "structure": {"cell": {"a": 4.591, "c": 16.215}, "sites": [["Y", "4e", 0, 0, 0.1376], ["Cu", "4d", 0, 0.5, 0.25], ["In", "4c", 0, 0.5, 0], ["In", "4e", 0, 0, 0.3449]], "relaxed_in": "r²SCAN", "starting_structure": "a calculated one from the Alexandria database"}, "ground_state": {"method": "r²SCAN", "program": "our DFT code", "energy_above_hull_meV_per_atom": 20, "magnetic_order": "none"}, "run_times": {"this_property": ["Our DFT code, r²SCAN single point with Bader charges (8 atoms, 512 k-points): 22 s on 4 vCPUs (AMD EPYC)."]}}